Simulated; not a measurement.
{"formula": "HfCoRh4Zn2", "space_group": "P4/mmm", "property": "Bader charges", "method": {"name": "r²SCAN, with Bader's analysis of the density", "program": "our DFT code", "known_error": "In our tests on over 100 crystals, our DFT code's and VASP's mean charges of an element differed by 0.01 e in the median, and by about 0.3 e at most, in perchlorates, where our DFT code's match a calculation with all the electrons."}, "notes": ["Sites are numbered by element in the order of the structure's list, and are given only where an element's atoms differ by 0.05 e or more.", "A Bader charge is not an oxidation state: in a salt it's usually smaller, and in an alloy it also counts how the atoms share the space.", "Our own script averages the atoms' charges, and gives any maximum of the density on a bond between two like atoms of a non-metal or metalloid to those atoms.", "Electrons between the atoms, as in an electride, count as an atom's unless the density has a maximum there.", "The values leave out spin–orbit coupling.", "The remaining notes are on the crystal's structure and ground state.", "r²SCAN puts the magnetic metals Cr, Fe and Co too low in energy beside many of their compounds, so one that has been made can seem unstable, most of all where that element is among its competing phases.", "r²SCAN can give a metal moments that are too large, or that the real one lacks, and can choose the wrong order."], "structure": {"cell": {"a": 4.298, "c": 6.118}, "sites": [["Hf", "1a", 0, 0, 0], ["Co", "1d", 0.5, 0.5, 0.5], ["Rh", "4i", 0, 0.5, 0.2632], ["Zn", "1b", 0, 0, 0.5], ["Zn", "1c", 0.5, 0.5, 0]], "relaxed_in": "r²SCAN", "starting_structure": "a calculated one from the Open Quantum Materials Database"}, "values": {"mean_charges_e": {"Hf": 1.74, "Co": 0.49, "Rh": -0.73, "Zn": 0.33}, "charges_of_unlike_sites_e": {"Zn1": 0.38, "Zn2": 0.29}, "mean_basin_volumes_Å3": {"Hf": 11.8, "Co": 10.8, "Rh": 17.0, "Zn": 11.1}}, "ground_state": {"method": "r²SCAN", "program": "our DFT code", "energy_above_hull_meV_per_atom": 48, "magnetic_order": "antiferromagnetic"}, "run_times": {"this_property": ["Our DFT code, r²SCAN single point with Bader charges (16 atoms, 384 k-points, spin-polarised): 51 s on 16 vCPUs (Intel Xeon)."]}}